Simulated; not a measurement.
{"formula": "Cr2NiRh", "space_group": "P4/mmm", "property": "plasma frequency and Fermi velocity", "method": {"name": "r²SCAN", "program": "The DFT code and BoltzTraP2 26.3.1", "known_error": "In our tests on 28 metals, its plasma frequencies missed the measured ones by 13% in the median and were mostly too high, most of all in the magnets Fe and FeSn, at 1.7 and 2.6 times the measured."}, "notes": ["BoltzTraP2 interpolated the bands from 650 irreducible k-points. The sums over the Fermi surface are at 300 K, without spin–orbit coupling. The plasma frequency is Drude's, unscreened. All electrons are taken to have one mean free path λ, which isn't calculated. Correlations that make electrons heavier are left out.", "These are the figures of the magnetic order that is given, and can change much with that order.", "The remaining notes are on the crystal's structure and ground state.", "r²SCAN puts the magnetic metals Cr, Fe and Co too low in energy beside many of their compounds, so one that has been made can seem unstable, most of all where that element is among its competing phases.", "r²SCAN can give a metal moments that are too large, or that the real one lacks, and can choose the wrong order.", "r²SCAN's large moments on Cr made several metals' volumes over 5% too large in our tests."], "structure": {"cell": {"a": 3.683, "c": 3.715}, "sites": [["Cr", "2e", 0, 0.5, 0.5], ["Ni", "1a", 0, 0, 0], ["Rh", "1c", 0.5, 0.5, 0]], "relaxed_in": "r²SCAN", "starting_structure": "a calculated one from the Alexandria database"}, "values": {"plasma_frequency_eV": 5.21, "rms_fermi_velocity_1e5_m_per_s": 3.92, "resistivity_times_mean_free_path_1e-16_ohm_m2": 7.58, "lowest_plasma_frequency_eV": 5.06, "highest_plasma_frequency_eV": 5.5, "resistivity_times_mean_free_path_along_best_axis_1e-16_ohm_m2": 6.81, "resistivity_times_mean_free_path_along_worst_axis_1e-16_ohm_m2": 8.04}, "ground_state": {"method": "r²SCAN", "program": "dft", "energy_above_hull_meV_per_atom": 5, "magnetic_order": "antiferromagnetic"}, "notes_on_the_results": {"notes": ["The plasma frequency is 5.06 eV in the ab plane and 5.50 along c, with a root mean square of 5.21. On their own k-mesh, these sums have 0.85 states per eV and atom at the Fermi level.", "The resistivity times λ is 8.04 × 10⁻¹⁶ Ω m² in the ab plane and 6.81 along c, with a harmonic mean of 7.58."]}, "run_times": {"this_property": ["r²SCAN single point with band energies, 3 runs (4 atoms, 4,056 k-points, spin-polarised): from 16 s (bands at 244 k-points) to 17 s (bands at 320 k-points) on 16 vCPUs (AMD EPYC), summing to 50 s.", "BoltzTraP2, band interpolation and Boltzmann transport, 2 runs (4 atoms, 12 bands): 12 s (244 irreducible k-points) and 13 s (650 irreducible k-points) on 4 vCPUs (AMD EPYC).", "Together these used 15 vCPU-minutes."]}}